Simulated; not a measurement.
{"formula": "NbMo", "space_group": "Cmmm", "property": "orbital make-up of the electronic states", "method": {"name": "r²SCAN, with Löwdin's projections of the states", "program": "our DFT code", "known_error": "In our tests on 61 crystals, our DFT code and VASP agreed within 0.05 eV on a centre and 1 point on a share nine times in ten, but another choice of orbitals often changes a share by 10 to 60% of itself, and typically moves a centre by 0.1 eV, or by 0.3 for an early metal's d and 0.7 for a metal's p."}, "notes": ["Our DFT code projects the states on free atoms' orbitals, made orthogonal by Löwdin's method, and our own script averages over energy, so counts and shares are approximate.", "A shell's centre is the mean energy of the middle 80% of its filled states, over all its element's atoms, and its marks are the means around their 10% and 90% points. Its count includes its share of the bonds, so a formally empty shell has one too.", "Energies are from the Fermi level, and states are counted down to −17 eV. A shell may have gaps between its marks, so its centre is a mean and needn't be a level. Weight in a distant band can pull a mark far out, and the centre too.", "Densities of states are of both spins, and are converged to about 5%, except beside narrow peaks and in dips. Those at the Fermi level are averaged over about 0.1 eV, so beside a steep edge they take in its tail.", "The rest of the states lies in shells that aren't named, such as most elements' outer s, or in no orbital, as between the atoms. Most metals' empty p shells aren't projected on, so their neighbours' counts and shares take in part of that weight."], "structure": {"cell": {"a": 3.22, "b": 4.593, "c": 4.505}, "sites": [["Nb", "2a", 0, 0, 0], ["Mo", "2c", 0.5, 0, 0.5]], "relaxed_in": "r²SCAN", "starting_structure": "a calculated one from the Materials Project"}, "values": {"filled_shells": {"Nb 4d": {"electrons_per_atom": 4.2, "centre_eV": -2.02, "lower_mark_eV": -3.8, "upper_mark_eV": -0.4}, "Mo 4d": {"electrons_per_atom": 5.2, "centre_eV": -2.15, "lower_mark_eV": -3.8, "upper_mark_eV": -0.6}}, "states_at_the_fermi_level_per_eV_per_atom": 0.59, "mean_states_per_eV_per_atom_in_ranges_from_the_fermi_level": {"−1.5 to 0 eV": 1.2, "−0.3 to 0 eV": 0.76, "0 to 0.3 eV": 0.55, "0 to 1.5 eV": 0.56}, "shares_at_the_fermi_level_percent": {"Nb 4d": 42, "Mo 4d": 39, "the rest": 19}, "states_at_the_fermi_level_per_eV_per_atom_of_its_element": {"Nb 4d": 0.5, "Mo 4d": 0.46}}, "ground_state": {"method": "r²SCAN", "program": "our DFT code", "energy_above_hull_meV_per_atom": 49, "magnetic_order": "none"}, "notes_on_the_results": {"notes": ["Within 1.5 eV of the Fermi level the density of states, per eV and atom and averaged over about 0.1 eV, is highest (1.75) at −0.90 eV. It stays above half of that from −2.48 to −0.23 eV, which reaches beyond those 1.5 eV. Within 1.5 eV of the Fermi level it is lowest (0.41) at +0.50 eV.", "The remaining notes are on the crystal's structure and ground state.", "The crystal lies 49 meV per atom above another structure of this formula, one from OQMD in space group Pm-3m."]}, "run_times": {"this_property": ["Our DFT code, r²SCAN single point with density of states (2 atoms, 1,352 k-points, 9,375-point k-mesh for the density of states): 17 s on 4 vCPUs (AMD EPYC)."]}}